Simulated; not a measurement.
{"formula": "AgCd2GaS4", "space_group": "Pmn2_1", "property": "the gap's shift by zero-point motion and by warming, and its slope", "method": {"name": "the gap with temperature, starting from the crystal as relaxed in r²SCAN", "program": "VASP 6.6.1; our DFT code; the learned potential PET-OMAD; the learned potential PET-MAD", "settings": {"functional": "r2SCAN"}, "run_in": "r²SCAN", "by_quantity": ["band gap: r²SCAN's gap plus its shift to 300 K, by r²SCAN's harmonic phonons, and in part a learned potential's expansion of a structure that it relaxed and DFT didn't", "slope of the gap with temperature, zero-point shift of the gap: r²SCAN's harmonic phonons, and in part a learned potential's expansion of a structure that it relaxed and DFT didn't"], "in_general": "Second-order perturbation theory (Allen, Heine and Cardona, non-adiabatic) shifts the ground state's band edges by PBEsol's or r²SCAN's harmonic phonons, corrected for long polar waves. Thermal expansion comes from a learned potential, which relaxes the crystal itself, and its effect from the ground state's method. Anharmonicity, spin–orbit coupling and excitons are omitted. PBE's zero-point shifts mostly lie within 25% of measured ones (Miglio and others, 2020), and slopes are usually too gentle. A run that names no functional takes r²SCAN where the tool allows that for the crystal, and otherwise PBEsol. In our tests on 15 crystals, r²SCAN's zero-point shifts were 40% over measured ones at the median. PBEsol's shifts are ABINIT's or Quantum ESPRESSO 7.5's, with our own pseudopotentials. r²SCAN's are VASP's, from displaced supercells. Our scripts join the sums and work out α, the expansion, supercells' force constants and, outside ABINIT, the longest waves."}, "caution": "Some of these results are doubtful; see the notes after them.", "values": {"zero-point_shift_of_the_gap_with_r²SCAN's_phonons_in_meV": -109, "shift_of_the_gap_at_300_K_from_the_static_crystal's_with_r²SCAN's_phonons_in_meV": -184, "change_of_the_gap_with_temperature_near_300_K_with_r²SCAN's_phonons_in_meV/K": -0.403, "change_of_the_gap_with_temperature_near_300_K_at_a_fixed_lattice_with_r²SCAN's_phonons_in_meV/K": -0.327, "zero-point_shift_of_the_gap_at_a_fixed_lattice_with_r²SCAN's_phonons_in_meV": -94, "shift_of_the_gap_at_300_K_at_a_fixed_lattice_with_r²SCAN's_phonons_in_meV": -155, "band_gap_at_300_K_with_r²SCAN's_phonons_in_eV": 1.4, "Fröhlich_coupling_α_of_the_more_strongly_coupled_carrier_with_r²SCAN's_phonons": 1.4}, "structure": {"cell": {"a": 8.178, "b": 6.926, "c": 6.631}, "sites": [["Ag", "2a", 0, 0.1596, 0], ["Cd", "4b", 0.2472, 0.3239, 0.496], ["Ga", "2a", 0, 0.8228, 0.4998], ["S", "2a", 0, 0.1338, 0.6146], ["S", "2a", 0, 0.8201, 0.1557], ["S", "4b", 0.2324, 0.6749, 0.6125]], "relaxed_in": "r²SCAN", "starting_structure": "a measured one from the Crystallography Open Database"}, "notes_on_the_results": {"notes": ["The gap with temperature, by the non-adiabatic theory of Allen, Heine and Cardona in VASP, with r²SCAN's electrons and harmonic phonons in the ground state's own cell. Between the ground state's band edges this calculation has a gap of 1.56 eV.", "At a fixed lattice, zero-point motion moves the valence edge (at Γ) by +56 meV and the conduction edge (at Γ) by −38, and so the gap by −94. At 300 K these are +82, −73 and −155 meV.", "For comparison, the long-range field of polar phonons alone would bind a hole by 48 meV (α = 1.4, with ⟨√m⟩² = 1.1 electron masses), and an electron by 18 meV (α = 0.52, with ⟨√m⟩² = 0.17 electron masses). That is Fröhlich's αħω, with ε∞ = 5.7, ε₀ = 9.0 and a mean polar phonon of 35 meV. The Born charges and ε∞ are by perturbation theory in our DFT code, with r²SCAN.", "The phonons' mean energy is 23 meV. The atoms' root mean square displacements along one axis at 0 and 300 K are, in pm: S 5.3 and 11.4; Ga 4.4 and 10.5; Ag 5.5 and 17.1; Cd 4.7 and 13.2.", "The thermal expansion is by the quasi-harmonic approximation to first order, in the learned potential PET-OMAD, on a structure that the potential relaxed and DFT didn't. Put on the ground state's own cell, it changes the volume by +0.55% at 0 K and +0.97% at 300 K, by which temperature it has changed a by +0.47%, b by +0.17% and c by +0.33%. In r²SCAN that moves the gap by −15 and −29 meV, with a slope of −0.076 meV/K near 300 K. A second learned potential, PET-MAD, gives its own expansion, likewise of a structure that it relaxed, by which the gap in r²SCAN moves by −13 and −22 meV, with a slope of −0.055 meV/K. Such potentials' expansions are typically 10 to 20% off measurement, and they often err on which axis expands more.", "In all, the gap lies −109 meV from the static crystal's at 0 K, and −184 meV at 300 K. Near 300 K it changes by −0.403 meV/K: −0.327 by vibrations and −0.076 by expansion. With r²SCAN's static gap of 1.59 eV, that leaves 1.40 eV at 300 K.", "The phonons were calculated in one supercell, of 64 atoms and with one wave vector for its electrons, and interpolated to a mesh of 10×12×12, with a correction for longer polar waves. Halving that mesh moves the shifts at 0 and 300 K by 16 and 4 meV, and the slope by 0.06 meV/K. The sum's broadening, of 20 meV, makes the polar phonons' part of the slope a tenth or two too steep. The interpolation has the atoms' dipoles but not their quadrupoles, which overstates the piezoelectric coupling to sound, and can steepen the gap's fall by a few hundredths of a meV/K."], "on_the_method": {"caveats": ["A second learned potential, PET-MAD, gives its own expansion, likewise of a structure that it relaxed, by which the gap in r²SCAN moves by −13 and −22 meV, with a slope of −0.055 meV/K. Such potentials' expansions are typically 10 to 20% off measurement, and they often err on which axis expands more."]}}, "run_times": {"this_calculation": ["Our DFT code, r²SCAN single point, 8 runs (16 atoms): from 31 s (48 k-points) to 41 s (96 k-points) on 4 vCPUs (Intel Xeon), summing to 5.2 min.", "Our DFT code, r²SCAN DFPT permittivity and Born charges with their ground state (16 atoms, 48 k-points, 180-point k-mesh for the density and further k-points of its own for the field's response): 4.9 min on 16 vCPUs (Intel Xeon).", "The learned potential PET-OMAD, relaxation, and quasi-harmonic phonons in supercells (16-atom unit cell): 2.4 min on 4 vCPUs (AMD EPYC).", "Our DFT code, r²SCAN single point with band energies, 7 runs (16 atoms, 36 k-points, bands at 46 k-points): 11 to 14 s each on 16 vCPUs (AMD EPYC), summing to 88 s.", "The learned potential PET-MAD, relaxation, and quasi-harmonic phonons in supercells (16-atom unit cell): 3.4 min on 4 vCPUs (AMD EPYC)."]}}